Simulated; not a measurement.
{"formula": "Ce3MnBi5", "space_group": "P6_3/mcm", "property": "magnetic moments under pressure", "method": {"name": "r²SCAN+rVV10, from cells of slightly less and more volume with the shape and atoms relaxed, at 0 K", "program": "dft", "known_error": "In our tests of r²SCAN on three strongly magnetic metals, the net moment's fall with pressure was within 12% of the measured one in two of them, but three times too small in YFe₂, and in 29 crystals whose d ln m/d ln V was 1 or more, another meta-GGA found no magnetic order in half, and typically differed by a factor of two in the rest."}, "notes": ["The values leave out spin–orbit coupling.", "The remaining notes are on the crystal's structure and ground state.", "r²SCAN leaves the 4f electron of trivalent Ce at the Fermi level, which can make an insulator a metal. A partly filled 4f shell has several states in r²SCAN, and a calculation can end in one that is up to 0.1 eV per atom above the lowest.", "r²SCAN+rVV10 can give a metal moments that are too large, or that the real one lacks, and can choose the wrong order."], "caution": "Some of these results are doubtful; see the notes after them.", "structure": {"cell": {"a": 9.625, "c": 6.433}, "sites": [["Ce", "6g", 0.3799, 0, 0.25], ["Mn", "2b", 0, 0, 0], ["Bi", "4d", "1/3", "2/3", 0], ["Bi", "6g", 0.7431, 0, 0.25]], "relaxed_in": "r²SCAN+rVV10", "starting_structure": "a measured one from the Crystallography Open Database"}, "values": {"log_moment_slope_with_log_volume": null, "hydrostatic_bulk_modulus_GPa": null}, "ground_state": {"method": "r²SCAN+rVV10", "program": "dft", "energy_above_hull_meV_per_atom": 25, "magnetic_order": "ferromagnetic"}, "notes_on_the_results": {"notes": ["Under pressure the cell's shape doesn't follow smoothly, so the numbers that follow may be far off, and don't count as results. With 2% less and more volume (steps of 0.02 in ln V), and the shape and atoms relaxed, in the same magnetic order, the pressure changes by +1.19 and −1.09 GPa, which is a bulk modulus of 57.0 GPa. Each 1% of volume changes a by 0.26% and c by 0.47%. The integral of the spin density's size, which is 0.90 μB per atom, changes by −1.04% when squeezed and by +1.01% when stretched, so d ln m/d ln V is 0.51. The net moment changes by −0.021 and +0.017 μB per formula unit.", "Its elastic constants didn't settle whether the structure is mechanically stable, and these results are for it with its symmetry kept."]}, "run_times": {"this_property": ["r²SCAN+rVV10 relaxation in a fixed cell, 7 runs (18 atoms, 200 k-points, spin-polarised): from 1.8 min (1 step) to 7.5 min (3 steps) on 16 vCPUs, summing to 29 min."]}}